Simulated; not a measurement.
{"formula": "Li3Sr2US6", "space_group": "C2/m", "property": "relaxed structure and formation energy", "method": {"name": "r²SCAN", "program": "dft", "known_error": "On compounds of Pa to Cm in our tests, with or without rVV10, it missed over 50 measured formation enthalpies by 0.07 to 0.08 eV per atom and 147 volumes by 2.2% on average. Its competing phases and elements may have used any of our builds. Put on one zero, their energies agreed within 0.13 meV per atom in nine of ten, but about one magnetic run in fifty ended in another state."}, "notes": ["A learned potential took the relaxation's first steps, and DFT finished it. No distortion of lower symmetry was looked for, except any that an order of spins or orbitals brings, so the crystal may be unstable against one.", "The values with spin–orbit coupling rest on a further run, with no atom moved and the spins started along c. All the others leave it out. With Pa to Cm we haven't tested the coupling's effect on the formation energy against measurement, and it can differ much between functionals and between programs.", "The hull is built from a list of measured and predicted phases of these elements, in the same method. Most of those were relaxed by a learned potential and then loosely by DFT, which in a few left the potential's cell as it was.", "In our tests the cohesive energies of Th to Cm missed by up to 1 eV per atom.", "A label such as Li1 counts that element's sites, in the structure's order.", "The formation energy is relative to bcc Li, fcc Sr (ferromagnetic in r²SCAN, unlike the real metal; the moments lower that metal by about 8 meV per Sr atom), α-U and orthorhombic S₈.", "Our list of phases has no other structure of this formula, so none was compared.", "A partly filled 5f shell has several states in r²SCAN, and a calculation can end in one that is up to 0.1 eV per atom above the lowest, with another gap and another ranking of the magnetic orders.", "The moments on uranium are the spins alone, without the orbital moment, which opposes the spin and is usually as large or larger. The real moments on uranium, and their order, may be quite different, or they may vanish.", "Uranium has no stable isotope, so this crystal is radioactive.", "Its gap is called direct or indirect in the zone of the magnetic cell, which is twice as large as the crystal's primitive cell and folds its bands. r²SCAN puts the filled 5f levels of uranium too high and the empty ones too low, so the real gap may be much wider than r²SCAN's.", "With spin–orbit coupling a gap in r²SCAN is usually too narrow, so it needn't be nearer the real one than the gap without.", "r²SCAN can choose the wrong magnetic order, or give one to a crystal that really has none."], "values": {"formation_energy_eV_per_atom": -1.87, "energy_above_hull_meV_per_atom": 16, "cohesive_energy_eV_per_atom": 4.5, "band_gap_eV": 1.53, "gap_is_direct": true, "least_direct_gap_eV": 1.53, "density_g_per_cm3": 3.78, "volume_Å3_per_atom": 22.95, "magnetic_order": "antiferromagnetic", "kind_of_order_is_decided_in_this_method": true, "net_moment_μB_per_formula_unit": 0.0, "formation_energy_with_spin_orbit_eV_per_atom": -1.878, "band_gap_with_spin_orbit_eV": 1.3, "dimensions_of_bonding": 3, "is_polar": false, "nearest_neighbours_Å": {"Li–S": 2.5, "U–S": 2.64, "Sr–S": 2.96}, "neighbours": {"Li1": "6 S (4 at 2.79 and 2 at 2.87 Å) [LiS₆ octahedron, angles 83 to 97°]", "Li2": "4 S (2 at 2.50 and 2 at 2.59 Å) [LiS₄, with angles of 93, 95, 102 and 167°]", "Sr": "6 S (4 at 2.96 and 2 at 2.98 Å) [SrS₆ octahedron, angles 78 to 99°]", "U": "6 S at 2.64 Å [US₆ octahedron]", "S1": "3 Li (2 at 2.50 and 1 at 2.87 Å), 1 U at 2.64 Å and 2 Sr at 2.96 Å", "S2": "2 Li at 2.59 and 2.79 Å, 1 U at 2.64 Å and 2 Sr at 2.96 and 2.98 Å"}, "shortest_distances_of_other_pairs_Å": {"Li–Li": 3.13, "Li–U": 3.62, "Li–Sr": 3.92}, "lowest_mixture_of_other_formulas": [{"formula": "Li3US4", "space_group": "P2/c", "share_of_atoms": 0.667, "formation_energy_eV_per_atom": -1.596, "structure_is_by_analogy": true}, {"formula": "SrS", "space_group": "Fm-3m", "share_of_atoms": 0.333, "formation_energy_eV_per_atom": -2.464, "structure_is_from": "the Materials Project"}], "energy_above_that_mixture_meV_per_atom": 16}, "structure": {"cell": {"a": 7.02, "b": 12.713, "c": 6.521, "beta": 108.83}, "sites": [["Li", "2a", 0, 0, 0], ["Li", "4g", 0, 0.3768, 0], ["Sr", "4h", 0, 0.1717, 0.5], ["U", "2d", 0, 0.5, 0.5], ["S", "4i", 0.2623, 0, 0.7418], ["S", "8j", 0.2222, 0.3542, 0.7543]], "relaxed_in": "r²SCAN", "before_relaxation": {"source": "a calculated one from the Alexandria database", "space_group": "C2/m", "cell": {"a": 7.025, "b": 12.786, "c": 6.519, "beta": 108.37}, "sites": [["Li", "2a", 0, 0, 0], ["Li", "4g", 0, 0.379, 0], ["Sr", "4h", 0, 0.1719, 0.5], ["U", "2d", 0, 0.5, 0.5], ["S", "4i", 0.2599, 0, 0.7412], ["S", "8j", 0.2199, 0.355, 0.7538]]}}, "notes_on_the_results": {"notes": ["Through its 6 S, Li1 shares edges with 4 Li, 4 Sr and 2 U, and corners with 4 Sr and 2 U. Through its 4 S, Li2 shares edges with 3 Li and 2 U, and corners with 8 Sr. Through its 6 S, Sr shares edges with 2 Li, 3 Sr and 3 U, and corners with 10 Li. Through its 6 S, U shares edges with 6 Li and 6 Sr, and corners with 2 Li."]}, "run_times": {"relaxation_and_ground_state": ["The learned potential PET-OMat, first guess at the structure, which DFT may not use (12 atoms): 6 s on 4 vCPUs (Intel Xeon).", "r²SCAN single point, 10 runs: from 9 s (12 atoms, 3×3×3 k-mesh, light settings) to 24 s (24 atoms, 12 k-points, spin-polarised, light settings) on 4 vCPUs (Intel Xeon), summing to 2.8 min.", "r²SCAN single point, 2 runs (24 atoms, 18 k-points, spin-polarised, light settings): 10 to 15 s each on 16 vCPUs (Intel Xeon).", "r²SCAN relaxation, 5 runs (spin-polarised): from 16 s (12 atoms, 135 k-points, 2 steps) to 91 s (12 atoms, 160 k-points, 2 steps) on 16 vCPUs, summing to 4.3 min.", "r²SCAN single point with band energies, 3 runs (24 atoms, spin-polarised): from 14 s (12 k-points, bands at 11 k-points) to 36 s (80 k-points, bands at 20 k-points) on 16 vCPUs, summing to 68 s.", "r²SCAN+SOC single point with band energies, 2 runs (24 atoms, 12 k-points): 24 s (with a search for the band edges over many further k-points) and 63 s (bands at 11 k-points) on 16 vCPUs.", "Together these used 2.1 vCPU-hours."]}}